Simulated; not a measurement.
{"property": "adsorption energy", "adsorbate": "CoCp(CO)2", "adsorbate_name": "dicarbonyl(cyclopentadienyl)cobalt", "adsorbate_formula": "C7H5CoO2", "surface": "bare Ru(0001)", "series": ["Adsorption of compounds of Co on bare Ru(0001), changing the ligands", "Adsorption of CoCp(CO)2 on the close-packed faces of bare metals, changing the metal", "Adsorption of CoCp(CO)2 on the metals, nitrides and oxides that meet in selective deposition, changing the surface", "Adsorption of CoCp(CO)2 on Ru(0001), changing how the surface is ended"], "definition": "The energy of the slab with one adsorbate, less those of the relaxed clean slab and the free adsorbate, so that a negative one means binding. It has no zero-point, thermal or spin–orbit term.", "method": "Plane-wave PAW DFT, with a dipole correction and Gaussian smearing of 0.2 eV, extrapolated to none. r²SCAN+rVV10 relaxed the slabs at a cutoff of 570 eV with a shifted 2×2 mesh, and their energies are single points with a shifted 3×3 mesh. rev-vdW-DF2 and vdW-DF2 each relaxed the lowest structure and its references again, with no search of its own (so a looser form may be lower in it) and with the slab scaled to its own lattice, at 510 eV (570 for vdW-DF2). The free adsorbate is in a box, at Γ with 0.01 eV of smearing, relaxed from a conformer that the learned potential OrbMol chose. The DFT code's cutoffs are the middle of a smooth edge, and its single points have its search for lower electronic states. The slab's runs have no spin, and that with the adsorbate was tested for a magnetic state.", "slab": "The slab was cut from the bulk crystal, with 4 atomic layers. The lowest 2 are held at the bulk's places. Its cell has 64 Ru, and one adsorbate on one side, which is 0.99 per nm².", "search": "The learned potential PET-MAD with D3 and another learned potential proposed poses from 240 starts and 48 further moves. DFT took a few steps in 17 trials, and went on to relax 5. The search was for the whole molecule, and didn't look for its reactions, whose products may lie much lower. A further search with PET-MAD, from 80 more starts, let the molecule's ligands slip on its metal, and DFT's trials include its best whole poses. Starts were put in contact, so a barrier may lie between the gas and a structure here.", "known_errors": "Against 16 measured energies of NH₃ and small organic molecules on Cu, Ag, Au and Pt, r²SCAN+rVV10 failed our check. It missed them by 0.22 eV on average (31% of their mean), always binding too strongly, and changes between like cases by 0.22 eV (42%). The other methods' errors in the energies were 11% in rev-vdW-DF2, 34% in vdW-DF2 and 55% in RPBE (4 cases). None of those adsorbates had Co. Against the RPA on its own structures, on Cu, Ru, Mo and TiN, r²SCAN+rVV10 bound molecules more strongly by 0.42 eV on average (44%, in 38 cases), and atoms and radicals by 0.45 eV (12%, in 17). rev-vdW-DF2 did so by 21% and 13%. In 70 random cases, two searches that were at least as thorough as this one differed by over 0.05 eV in five (by up to 1.2 eV, or about 50%), and in a sixth only one of them found a minimum with the molecule whole. So a lower structure is missed in a few per cent or more. In 25 cases, 1.3 to 2 times the area moved the energy by 0.02 eV on average (1%), and 0.19 at most. On ten metallic faces two more held layers moved CO's and O's energies by 0.06 eV on average (2%), and by 0.13 at most.", "adsorption_energy_eV": {"r²SCAN+rVV10": -3.85, "rev-vdW-DF2": -3.41, "vdW-DF2": -1.57}, "agreement": "The 3 functionals agree on the sign. They span 2.28 eV, or 59% of r²SCAN+rVV10's value.", "lower_product_from_another_start": {"about": "So in r²SCAN+rVV10 the whole adsorbate is at best metastable. The barrier to this wasn't calculated and may be high, and other products may lie lower.", "binding": "It is split into C6H5CoO (bonded to the surface's Ru) and CO (bonded to the surface's Ru). Within the adsorbate 1 Co–C bond opened.", "energy_from_the_same_zero_eV": {"r²SCAN+rVV10": -4.27, "rev-vdW-DF2": -3.82, "vdW-DF2": -2.48}}, "log10_of_the_desorption_rate_per_s": {"about": "Only an estimate, which takes the binding energy for the barrier. Its prefactor of 1e16 per second is assumed, and could be off by two or three powers of ten. Each 0.1 eV of error in the energy is about another, and r²SCAN+rVV10 mostly binds too strongly, so the true rate is probably higher, and may lie outside the range. A reaction may come first.", "150 °C": {"r²SCAN+rVV10": -30, "range_over_the_functionals": [-30, -3]}, "300 °C": {"r²SCAN+rVV10": -18, "range_over_the_functionals": [-18, 2]}}, "in_r²SCAN+rVV10": {"geometry": {"about": "A bond here is a distance within 0.4 Å of the sum of two covalent radii, or 0.3 Å with H.", "binding": "2 of its C are each bonded to 3 Ru of the surface; its Co is bonded to 2 Ru of the surface; 2 of its O are each bonded to 1 Ru of the surface.", "bonds_to_the_surface": {"adsorbate C (which had bonds to 1 Co and 1 O) to surface Ru": {"ang": [2.12, 2.12, 2.14, 2.14, 2.17, 2.17], "bond_index_ICOBI": [0.47, 0.46, 0.45, 0.45, 0.3, 0.3]}, "adsorbate Co (which had bonds to 7 C) to surface Ru": {"ang": [2.62, 2.62], "bond_index_ICOBI": [0.25, 0.25]}, "adsorbate O (which had bonds to 1 C) to surface Ru": {"ang": [2.16, 2.16], "bond_index_ICOBI": [0.29, 0.29]}}, "height_of_its_lowest_C_over_the_outermost_Ru_ang": 1.5, "its_most_changed_bonds_free_and_adsorbed_ang": {"Co–C": [[1.714, 1.893], [1.716, 1.894], [2.052, 2.072], [2.063, 2.077]], "C–O": [[1.15, 1.253], [1.15, 1.253]], "C–C": [[1.441, 1.428], [1.405, 1.415], [1.437, 1.428], [1.415, 1.424]]}, "largest_move_in_the_slab_but_for_H_ang": {"Ru": 0.22}, "shortest_distance_to_its_periodic_images_ang": 5.81}, "parts_of_the_energy_eV": {"straining_the_slab": 0.42, "straining_the_adsorbate": 3.0, "between_its_periodic_images_without_the_slab": -0.01, "joining_the_two_in_those_shapes": -7.26}, "rVV10's_term_within_the_whole_eV": -0.9, "bader_charges_e": {"net_on_the_adsorbate's_atoms": -0.98, "at_its_closest_bonds_before_and_after": {"adsorbate Co (which had bonds to 7 C)": [0.67, 0.64], "adsorbate C (which had bonds to 1 Co and 1 O)": [0.97, 0.36], "adsorbate O (which had bonds to 1 C)": [-1.19, -1.13], "surface Ru": [-0.06, 0.06]}}, "dipole_of_the_free_adsorbate_debye": 3.1, "work_function_clean_and_covered_eV": [5.15, 4.26], "d_band_centre_of_the_clean_site_from_the_fermi_level_eV": {"Ru": -1.59}, "structure": {"about": "In Å, from the slab's nearest atom, with z along the outward normal.", "cell_ang": [[10.788, 0.0, 0.0], [-5.394, 9.343, 0.0], [0.0, 0.0, 27.0]], "adsorbate": ["Co -1.16 -0.92 2.16", "C 0.40 -1.88 3.14", "C 0.38 -0.50 3.49", "C -0.88 -0.22 4.10", "C -1.64 -1.41 4.12", "C -0.85 -2.45 3.52", "H 1.22 -2.41 2.68", "H 1.16 0.21 3.28", "H -1.21 0.75 4.43", "H -2.65 -1.52 4.47", "H -1.17 -3.46 3.34", "C -1.28 0.84 1.46", "O -1.25 1.94 2.06", "C -2.74 -1.69 1.46", "O -3.68 -2.26 2.06"], "nearest_atoms_of_the_slab": ["Ru 0.00 0.00 0.00", "Ru -1.38 -2.38 0.00", "Ru -2.77 0.01 0.16", "Ru -1.41 2.40 -0.04", "Ru -4.16 -2.36 -0.04", "Ru 1.28 -2.32 -0.05", "Ru 1.33 2.35 -0.08", "Ru -2.75 -4.71 -0.08", "Ru -5.47 0.02 -0.05", "Ru -4.13 2.34 -0.05", "Ru -2.74 -1.55 -2.11", "Ru -1.40 0.77 -2.11", "Ru 2.65 0.00 -0.06", "Ru -0.05 4.67 -0.07", "Ru -0.05 -4.67 -0.06", "Ru -2.76 4.70 -0.07", "Ru -6.82 -2.34 -0.07"]}}, "as_the_other_functionals_relaxed_it": {"rev-vdW-DF2": {"lattice_longer_by_percent": 0.5, "binding": "Its Co is bonded to 2 Ru of the surface; 2 of its C are each bonded to 3 Ru of the surface; 2 of its O are each bonded to 1 Ru of the surface.", "bond_from_its_Co_to_Ru_ang": 2.62}, "vdW-DF2": {"lattice_longer_by_percent": 3.6, "binding": "2 of its C are each bonded to 3 Ru of the surface; 2 of its O are each bonded to 1 Ru of the surface.", "bond_from_its_C_to_Ru_ang": 2.17}}, "orbital_levels_from_the_vacuum_eV": {"about": "An empty level within 1.2 eV of the vacuum is left out.", "r²SCAN+rVV10": {"free_adsorbate": {"highest_filled": -5.24, "lowest_empty": -2.22}}}, "runs_below": "They are those on the slab with its adsorbate, and any that ran out of memory. The references' had like inputs, and are left out with their warnings. The first steps were stopped after six on purpose, which the DFT code can call a failure.", "run_times": ["relaxations with a learned potential, and not DFT (79 atoms): 44 s on one shared H100.", "search for poses with the learned potential PET-MAD-S 1.6.0 and D3, 2 runs (79 atoms): 887 to 1,475 s each on 16 vCPUs (AMD EPYC).", "r²SCAN+rVV10 first steps from several poses in the DFT code, 5 runs (79 atoms): 479 to 1,607 s each on 8 vCPUs (AMD EPYC, Intel Xeon).", "r²SCAN+rVV10 relaxation, 5 runs (79 atoms): 353 to 1,255 s each on 8 vCPUs (AMD EPYC).", "r²SCAN+rVV10 single point (79 atoms): 1,565 s on 16 vCPUs (AMD EPYC).", "r²SCAN+rVV10 single point (79 atoms): 408 s on 8 vCPUs (AMD EPYC).", "rev-vdW-DF2 relaxation, 2 runs (79 atoms): 483 to 687 s each on 8 vCPUs (AMD EPYC).", "rev-vdW-DF2 single point, 2 runs (79 atoms): 107 to 109 s each on 8 vCPUs (AMD EPYC).", "vdW-DF2 relaxation, 2 runs (79 atoms): 349 to 778 s each on 8 vCPUs (AMD EPYC).", "vdW-DF2 single point, 2 runs (79 atoms): 113 to 146 s each on 8 vCPUs (AMD EPYC)."]}